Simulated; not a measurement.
{"material": "amorphous Si₀.₅Y₀.₅O₁.₅N₀.₁₇ on GaN", "family": "amorphous insulators on GaN and silicon carbide", "design": {"channel": "GaN", "host": "Si", "guest": "Y", "share": 0.5, "nitrogen": 0.1}, "what": "one cell of amorphous Si₀.₅Y₀.₅O₁.₅N₀.₁₇", "formula": "Y21N7O63Si21", "method": "Quenched from the melt with the learned potential PET-MAD, which also gave the vibrations, and relaxed with its cell in r²SCAN (our DFT code). The gap with vibrations is from one snapshot, so its difference from the gap at rest is noisy. A gap is at Γ. It passes over one filled level for every 20 anions, and up to as many empty ones that are spread over fewer than ten atoms. The optical permittivity is from r²SCAN in VASP.", "check_against_measurements": {"summary": "Barriers for holes were compared with 18 photoemission values from three groups, mostly of simple oxides on GaN. A change of insulator within one group's values was 0.63 eV off, against 1.03 eV for predicting no change, but among the metal oxides alone it was hardly better than predicting no change. Barriers for electrons failed the same check (1.6 eV off, no better than no change), and oxynitrides, the interface's own dipole and the other properties are unchecked.", "properties": {"barrier for holes": {"bar": "missed, with an error in a change of 0.63 eV, where 0.5 was allowed and predicting no change gives 1.03", "least_change_taken_as_resolved": "0.65 eV"}}, "failed": {"barrier for electrons": "an error in a change of 1.63 eV, against a bar of 0.50 and 1.60 for predicting no change"}}, "known_limit": "Against 12 measured cases on GaN and SiC, ten of this method's conduction edges were within about 0.8 eV, as often high as low. MgO's was about 3 eV too low, and that of an oxide of Al and Ti 1.5 eV too high. So a change in the barrier for electrons between insulators was no better than predicting none.", "caveats": ["By our own rule, a cell is partly crystallised if its cations' strongest Bragg peak is over half a perfect crystal's. Glassy ones have 0.15 to 0.4 of it, and some lie between.", "The hybrid's gaps of these glasses can miss those of real films by about 2 eV either way. Silica's is 9.9 eV against a measured 8.9 (Afanas'ev and Stesmans, 2000), and MgO's barriers on GaN are 2.3 eV for holes and 0.1 for electrons, against a measured 1.2 and 2.8 (Supardan and colleagues, 2019)."], "quench_ps": 14.4, "partly_crystallised": false, "density_g_cm3": 3.83, "optical_permittivity_zz": 3.166, "gap_ev": {"r2scan": 4.602, "hse06": 5.537, "dielectric_dependent_pbe0": 6.854, "dielectric_dependent_pbe0_with_vibrations": 6.456}, "cations": {"Si": {"anions_around": 4.0, "median_bond_angstrom": 1.641}, "Y": {"anions_around": 6.429, "median_bond_angstrom": 2.328}}, "largest_force_left_ev_angstrom": 0.052, "structure_from_learned_potential": {"lattice_angstrom": [[11.561, 0.0, 0.0], [0.0, 11.561, 0.0], [0.0, 0.0, 11.561]], "sites_fractional": [["O", 0.8119, 0.8145, 0.9294], ["O", 0.4955, 0.8454, 0.421], ["O", 0.6311, 0.9004, 0.8152], ["Si", 0.8316, 0.1489, 0.9521], ["O", 0.1914, 0.7516, 0.2367], ["Y", 0.2372, 0.429, 0.8681], ["Y", 0.5431, 0.0914, 0.0858], ["O", 0.3371, 0.5477, 0.3831], ["Y", 0.236, 0.9531, 0.5121], ["O", 0.0143, 0.641, 0.7289], ["O", 0.2793, 0.8016, 0.0325], ["O", 0.4157, 0.3751, 0.7838], ["N", 0.6533, 0.2414, 0.1961], ["O", 0.4816, 0.3906, 0.5694], ["O", 0.777, 0.2069, 0.8292], ["Y", 0.4153, 0.6506, 0.5041], ["Si", 0.4304, 0.2436, 0.8345], ["Y", 0.6816, 0.1086, 0.3543], ["O", 0.4871, 0.2551, 0.966], ["Y", 0.2866, 0.4643, 0.2418], ["O", 0.468, 0.9962, 0.9369], ["Si", 0.7579, 0.9345, 0.8718], ["Si", 0.311, 0.753, 0.1649], ["Si", 0.5014, 0.3853, 0.0344], ["O", 0.6256, 0.0165, 0.5209], ["O", 0.122, 0.3514, 0.9881], ["O", 0.8264, 0.9832, 0.7584], ["O", 0.9751, 0.6686, 0.4983], ["Si", 0.1164, 0.257, 0.2819], ["O", 0.0326, 0.4493, 0.4867], ["N", 0.4851, 0.2139, 0.3494], ["O", 0.6205, 0.6141, 0.4928], ["Si", 0.9464, 0.6733, 0.1942], ["O", 0.3323, 0.0635, 0.398], ["N", 0.7402, 0.0298, 0.986], ["O", 0.1003, 0.3912, 0.2423], ["Y", 0.7575, 0.4008, 0.8538], ["O", 0.8935, 0.1873, 0.5685], ["Si", 0.4805, 0.4604, 0.691], ["N", 0.6396, 0.4213, 0.0268], ["O", 0.7677, 0.7874, 0.4447], ["Si", 0.9346, 0.7004, 0.6315], ["O", 0.3983, 0.8421, 0.2241], ["O", 0.8273, 0.3953, 0.6739], ["O", 0.1131, 0.9269, 0.3551], ["Y", 0.706, 0.8328, 0.1052], ["Si", 0.966, 0.1218, 0.468], ["Si", 0.3599, 0.1539, 0.2962], ["Si", 0.1038, 0.8611, 0.236], ["N", 0.2879, 0.2051, 0.846], ["O", 0.0187, 0.6328, 0.0836], ["O", 0.3708, 0.114, 0.1637], ["Y", 0.2043, 0.7347, 0.7227], ["O", 0.1818, 0.361, 0.6979], ["Si", 0.5505, 0.3177, 0.2721], ["Y", 0.9728, 0.4188, 0.0854], ["O", 0.5994, 0.8016, 0.6075], ["O", 0.0842, 0.1721, 0.1789], ["O", 0.4255, 0.964, 0.6047], ["O", 0.1086, 0.9219, 0.1099], ["O", 0.7948, 0.6774, 0.6437], ["O", 0.6141, 0.47, 0.7321], ["O", 0.2387, 0.614, 0.8654], ["O", 0.9645, 0.0989, 0.9279], ["Y", 0.4585, 0.1955, 0.5417], ["Si", 0.9537, 0.5433, 0.429], ["O", 0.3538, 0.625, 0.1374], ["O", 0.4553, 0.3703, 0.1723], ["O", 0.0864, 0.8163, 0.8946], ["O", 0.2821, 0.1518, 0.622], ["O", 0.9723, 0.8051, 0.2453], ["Y", 0.9942, 0.3403, 0.6295], ["O", 0.2699, 0.7618, 0.5498], ["Si", 0.6982, 0.72, 0.5451], ["O", 0.8044, 0.4344, 0.1919], ["Y", 0.4002, 0.654, 0.9464], ["O", 0.0394, 0.0227, 0.5368], ["O", 0.5524, 0.7828, 0.9953], ["Y", 0.7017, 0.5747, 0.2919], ["O", 0.9659, 0.8363, 0.6317], ["O", 0.5971, 0.734, 0.2428], ["O", 0.8178, 0.5133, 0.4331], ["Y", 0.7298, 0.1322, 0.6647], ["Y", 0.9371, 0.8742, 0.4416], ["O", 0.6583, 0.2342, 0.5228], ["N", 0.608, 0.9642, 0.2308], ["Si", 0.5285, 0.8517, 0.2808], ["O", 0.4082, 0.8154, 0.8217], ["Y", 0.6847, 0.423, 0.5452], ["O", 0.897, 0.5015, 0.9242], ["O", 0.9772, 0.5837, 0.2958], ["O", 0.6, 0.4264, 0.3435], ["O", 0.1951, 0.9254, 0.7025], ["O", 0.87, 0.0528, 0.3885], ["Si", 0.2092, 0.2232, 0.7185], ["Si", 0.7331, 0.3386, 0.1141], ["Y", 0.3452, 0.0113, 0.7802], ["Si", 0.1689, 0.8811, 0.9874], ["O", 0.8107, 0.6837, 0.164], ["Si", 0.5377, 0.9106, 0.5426], ["O", 0.4001, 0.4655, 0.9811], ["Y", 0.1324, 0.1611, 0.0013], ["O", 0.5054, 0.1664, 0.7442], ["O", 0.0787, 0.1738, 0.7305], ["O", 0.4092, 0.5803, 0.6859], ["Y", 0.9469, 0.6767, 0.9111], ["Si", 0.5173, 0.8726, 0.8924], ["O", 0.0481, 0.215, 0.4014], ["N", 0.8377, 0.2724, 0.034], ["Y", 0.021, 0.9941, 0.7518], ["O", 0.2592, 0.2605, 0.3056], ["O", 0.2074, 0.9984, 0.9256]]}, "structure_after_r2scan": {"lattice_angstrom": [[11.417, 0.012, -0.132], [0.012, 11.673, 0.135], [-0.132, 0.135, 11.592]], "sites_fractional": [["O", 0.8136, 0.8173, 0.9352], ["O", 0.4981, 0.8506, 0.4234], ["O", 0.6301, 0.9033, 0.8192], ["Si", 0.8318, 0.1494, 0.9556], ["O", 0.1894, 0.7511, 0.2347], ["Y", 0.2346, 0.4319, 0.8646], ["Y", 0.5415, 0.0909, 0.0864], ["O", 0.3352, 0.5477, 0.3778], ["Y", 0.236, 0.9528, 0.5107], ["O", 0.0217, 0.6455, 0.7315], ["O", 0.2795, 0.8034, 0.033], ["O", 0.4151, 0.3778, 0.7857], ["N", 0.6555, 0.2415, 0.197], ["O", 0.4754, 0.3877, 0.5696], ["O", 0.7718, 0.2066, 0.8332], ["Y", 0.4122, 0.6526, 0.4961], ["Si", 0.4297, 0.2452, 0.8345], ["Y", 0.6814, 0.1062, 0.358], ["O", 0.4855, 0.2556, 0.9676], ["Y", 0.2856, 0.4643, 0.2384], ["O", 0.467, 0.9924, 0.9405], ["Si", 0.7592, 0.9373, 0.8764], ["Si", 0.3108, 0.7536, 0.1663], ["Si", 0.4997, 0.3839, 0.0339], ["O", 0.6313, 0.0156, 0.5265], ["O", 0.1251, 0.3507, 0.9868], ["O", 0.8279, 0.9866, 0.7642], ["O", 0.9774, 0.6703, 0.5012], ["Si", 0.115, 0.2587, 0.2803], ["O", 0.0345, 0.452, 0.4905], ["N", 0.4861, 0.2113, 0.3482], ["O", 0.6178, 0.6151, 0.4923], ["Si", 0.9468, 0.6713, 0.1928], ["O", 0.3304, 0.065, 0.3976], ["N", 0.7421, 0.0297, 0.9901], ["O", 0.0984, 0.3928, 0.2414], ["Y", 0.7557, 0.3993, 0.8519], ["O", 0.8922, 0.1828, 0.5601], ["Si", 0.4746, 0.4605, 0.6869], ["N", 0.6385, 0.4208, 0.0248], ["O", 0.7669, 0.7895, 0.4484], ["Si", 0.9373, 0.7015, 0.6326], ["O", 0.3988, 0.8403, 0.2273], ["O", 0.8214, 0.3798, 0.6719], ["O", 0.1118, 0.9235, 0.3521], ["Y", 0.7131, 0.8372, 0.1113], ["Si", 0.9678, 0.1191, 0.4638], ["Si", 0.359, 0.1538, 0.2944], ["Si", 0.1018, 0.8609, 0.2334], ["N", 0.288, 0.2045, 0.8461], ["O", 0.0179, 0.6298, 0.0838], ["O", 0.3661, 0.1157, 0.1621], ["Y", 0.2186, 0.7334, 0.7197], ["O", 0.1775, 0.358, 0.6973], ["Si", 0.5523, 0.3148, 0.2714], ["Y", 0.974, 0.417, 0.0806], ["O", 0.602, 0.7988, 0.611], ["O", 0.0805, 0.1773, 0.1773], ["O", 0.4291, 0.9647, 0.6068], ["O", 0.111, 0.9263, 0.1088], ["O", 0.7974, 0.6702, 0.6442], ["O", 0.6109, 0.4735, 0.7264], ["O", 0.2422, 0.6148, 0.8682], ["O", 0.9663, 0.1028, 0.9317], ["Y", 0.4567, 0.1957, 0.5409], ["Si", 0.955, 0.5477, 0.4321], ["O", 0.3547, 0.6271, 0.1402], ["O", 0.4548, 0.3682, 0.171], ["O", 0.0812, 0.8205, 0.897], ["O", 0.281, 0.1527, 0.6238], ["O", 0.9684, 0.8053, 0.2365], ["Y", 0.9914, 0.3339, 0.6237], ["O", 0.2717, 0.7655, 0.5443], ["Si", 0.698, 0.7179, 0.546], ["O", 0.8072, 0.4334, 0.1892], ["Y", 0.4027, 0.6531, 0.9548], ["O", 0.0428, 0.0206, 0.5341], ["O", 0.5563, 0.7828, 0.0014], ["Y", 0.7003, 0.5713, 0.2874], ["O", 0.9601, 0.8377, 0.6315], ["O", 0.6018, 0.738, 0.2493], ["O", 0.8172, 0.517, 0.4335], ["Y", 0.7333, 0.138, 0.6663], ["Y", 0.9372, 0.8732, 0.4409], ["O", 0.6536, 0.2351, 0.5229], ["N", 0.609, 0.9666, 0.233], ["Si", 0.5317, 0.8535, 0.2843], ["O", 0.4089, 0.8132, 0.8248], ["Y", 0.6795, 0.4223, 0.5429], ["O", 0.8961, 0.5023, 0.9189], ["O", 0.9817, 0.5884, 0.3], ["O", 0.6005, 0.4227, 0.3426], ["O", 0.1986, 0.9209, 0.7013], ["O", 0.8726, 0.0507, 0.3826], ["Si", 0.2076, 0.2217, 0.7189], ["Si", 0.7343, 0.3382, 0.1137], ["Y", 0.3469, 0.012, 0.7788], ["Si", 0.1675, 0.8839, 0.987], ["O", 0.8087, 0.6783, 0.1623], ["Si", 0.5416, 0.9105, 0.5466], ["O", 0.3957, 0.4654, 0.9826], ["Y", 0.1366, 0.161, 0.0038], ["O", 0.5049, 0.1701, 0.7466], ["O", 0.077, 0.1689, 0.728], ["O", 0.3987, 0.5774, 0.6755], ["Y", 0.9457, 0.678, 0.9093], ["Si", 0.5182, 0.8712, 0.897], ["O", 0.0484, 0.2159, 0.3996], ["N", 0.8374, 0.2732, 0.0334], ["Y", 0.0249, 0.9884, 0.7559], ["O", 0.2597, 0.2611, 0.3033], ["O", 0.2044, 0.9993, 0.9204]]}, "run_times": ["r²SCAN and HSE06 on the channel's crystal in our DFT code (4 atoms): 11 s on 16 vCPUs (Intel Xeon).", "melt, quench and vibrations of the glass with PET-MAD, 6 runs (112 atoms): 2,660 to 3,033 s each on 4 vCPUs (AMD EPYC).", "r²SCAN relaxation of the glass in our DFT code, 6 runs (112 atoms): 192 to 630 s each on 16 vCPUs (AMD EPYC, Intel Xeon).", "levels of the glass in our DFT code, once with HSE06 and twice with dielectric-dependent PBE0, 6 runs (112 atoms): 183 to 418 s each on 16 vCPUs (AMD EPYC, Intel Xeon).", "melt and quench of the insulator on the channel with PET-MAD, 10 runs (294 atoms): 1,154 to 3,158 s each on 16 vCPUs (AMD EPYC, Intel Xeon).", "r²SCAN relaxation of the stack in our DFT code, 10 runs (384 atoms): 391 to 942 s each on 16 vCPUs (AMD EPYC, Intel Xeon)."]}